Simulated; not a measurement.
{"material": "amorphous Ga₀.₈Y₀.₂O₁.₅ on GaN", "family": "amorphous insulators on GaN and silicon carbide", "design": {"channel": "GaN", "host": "Ga", "guest": "Y", "share": 0.2, "nitrogen": 0}, "what": "one periodic stack of amorphous Ga₀.₈Y₀.₂O₁.₅ and GaN(0001), with two interfaces", "formula": "Ga160Y10H18N120O84", "method": "Quenched from the melt with the learned potential PET-MAD, and partly relaxed in r²SCAN with the channel's inner planes held. The barriers use this stack's line-up, HSE06 edges for the channel, and dielectric-dependent PBE0 edges for the vibrating glass. The channel is two mirrored halves, whose backs are capped with hydrogen and face each other across a gap.", "check_against_measurements": {"summary": "Barriers for holes were compared with 18 photoemission values from three groups, mostly of simple oxides on GaN. A change of insulator within one group's values was 0.63 eV off, against 1.03 eV for predicting no change, but among the metal oxides alone it was hardly better than predicting no change. Barriers for electrons failed the same check (1.6 eV off, no better than no change), and oxynitrides, the interface's own dipole and the other properties are unchecked.", "properties": {"barrier for holes": {"bar": "missed, with an error in a change of 0.63 eV, where 0.5 was allowed and predicting no change gives 1.03", "least_change_taken_as_resolved": "0.65 eV"}}, "failed": {"barrier for electrons": "an error in a change of 1.63 eV, against a bar of 0.50 and 1.60 for predicting no change"}}, "known_limit": "Against 12 measured cases on GaN and SiC, ten of this method's conduction edges were within about 0.8 eV, as often high as low. MgO's was about 3 eV too low, and that of an oxide of Al and Ti 1.5 eV too high. So a change in the barrier for electrons between insulators was no better than predicting none.", "caveats": ["By our own rule, a cell is partly crystallised if its cations' strongest Bragg peak is over half a perfect crystal's. Glassy ones have 0.15 to 0.4 of it, and some lie between.", "The hybrid's gaps of these glasses can miss those of real films by about 2 eV either way. Silica's is 9.9 eV against a measured 8.9 (Afanas'ev and Stesmans, 2000), and MgO's barriers on GaN are 2.3 eV for holes and 0.1 for electrons, against a measured 1.2 and 2.8 (Supardan and colleagues, 2019)."], "against_photoemission": "This very pair wasn't compared. In the check's Ga₂O₃ on GaN, the insulator's conduction edge over the channel's valence edge is 0.38 eV below one group's measured value, and the barrier for holes is within 0.1 eV of one group's measured value. This design may miss by another amount.", "quench_ps": 14.1, "partly_crystallised": false, "strongest_bragg_peak_of_the_cations": 0.297, "barriers_ev": {"electrons": 0.705, "holes": 1.048}, "r2scan_gap_at_one_k_point_ev": 2.351, "largest_force_left_ev_angstrom": 0.099, "structure_from_learned_potential": {"lattice_angstrom": [[9.567, 5.524, 0.0], [-9.567, 5.524, 0.0], [0.0, 0.0, 46.581]], "sites_fractional": [["Ga", 0.9937, 0.4951, 0.602], ["Ga", 0.1634, 0.8262, 0.6075], ["Ga", 0.9952, 0.9972, 0.6024], ["Ga", 0.1638, 0.3332, 0.6012], ["Ga", 0.3305, 0.6639, 0.6022], ["Ga", 0.3342, 0.1647, 0.6011], ["Ga", 0.4975, 0.5004, 0.6003], ["Ga", 0.6629, 0.8307, 0.6002], ["Ga", 0.5001, 0.9966, 0.6026], ["Ga", 0.6659, 0.331, 0.6004], ["Ga", 0.8292, 0.6636, 0.6014], ["Ga", 0.8321, 0.1639, 0.6015], ["N", 0.1621, 0.6627, 0.5897], ["N", 0.3303, 0.9936, 0.5902], ["N", 0.1644, 0.164, 0.589], ["N", 0.3302, 0.4981, 0.5878], ["N", 0.4964, 0.8304, 0.5878], ["N", 0.4998, 0.3331, 0.5878], ["N", 0.6645, 0.6658, 0.5874], ["N", 0.8304, 0.9974, 0.5879], ["N", 0.665, 0.1638, 0.5882], ["N", 0.8306, 0.4984, 0.5876], ["N", 1.0, 0.8317, 0.5902], ["N", 0.9966, 0.3304, 0.5878], ["Ga", 0.166, 0.6668, 0.5474], ["Ga", 0.3324, 0.9979, 0.5476], ["Ga", 0.1663, 0.1663, 0.5468], ["Ga", 0.3329, 0.5002, 0.5462], ["Ga", 0.4994, 0.833, 0.5463], ["Ga", 0.5001, 0.3333, 0.5461], ["Ga", 0.6666, 0.6666, 0.5459], ["Ga", 0.8333, 0.9998, 0.5462], ["Ga", 0.6665, 0.166, 0.5464], ["Ga", 0.8334, 0.5, 0.5461], ["Ga", 0.001, 0.8333, 0.5476], ["Ga", 0.9996, 0.3332, 0.5463], ["N", 0.0, 0.5, 0.5328], ["N", 0.1667, 0.8333, 0.5328], ["N", 0.0, 0.0, 0.5328], ["N", 0.1667, 0.3333, 0.5328], ["N", 0.3333, 0.6667, 0.5328], ["N", 0.3333, 0.1667, 0.5328], ["N", 0.5, 0.5, 0.5328], ["N", 0.6667, 0.8333, 0.5328], ["N", 0.5, 0.0, 0.5328], ["N", 0.6667, 0.3333, 0.5328], ["N", 0.8333, 0.6667, 0.5328], ["N", 0.8333, 0.1667, 0.5328], ["Ga", 0.0, 0.5, 0.4908], ["Ga", 0.1667, 0.8333, 0.4908], ["Ga", 0.0, 0.0, 0.4908], ["Ga", 0.1667, 0.3333, 0.4908], ["Ga", 0.3333, 0.6667, 0.4908], ["Ga", 0.3333, 0.1667, 0.4908], ["Ga", 0.5, 0.5, 0.4908], ["Ga", 0.6667, 0.8333, 0.4908], ["Ga", 0.5, 0.0, 0.4908], ["Ga", 0.6667, 0.3333, 0.4908], ["Ga", 0.8333, 0.6667, 0.4908], ["Ga", 0.8333, 0.1667, 0.4908], ["N", 0.1667, 0.6667, 0.4771], ["N", 0.3333, 1.0, 0.4771], ["N", 0.1667, 0.1667, 0.4771], ["N", 0.3333, 0.5, 0.4771], ["N", 0.5, 0.8333, 0.4771], ["N", 0.5, 0.3333, 0.4771], ["N", 0.6667, 0.6667, 0.4771], ["N", 0.8333, 1.0, 0.4771], ["N", 0.6667, 0.1667, 0.4771], ["N", 0.8333, 0.5, 0.4771], ["N", 0.0, 0.8333, 0.4771], ["N", 1.0, 0.3333, 0.4771], ["Ga", 0.1667, 0.6667, 0.4351], ["Ga", 0.3333, 1.0, 0.4351], ["Ga", 0.1667, 0.1667, 0.4351], ["Ga", 0.3333, 0.5, 0.4351], ["Ga", 0.5, 0.8333, 0.4351], ["Ga", 0.5, 0.3333, 0.4351], ["Ga", 0.6667, 0.6667, 0.4351], ["Ga", 0.8333, 1.0, 0.4351], ["Ga", 0.6667, 0.1667, 0.4351], ["Ga", 0.8333, 0.5, 0.4351], ["Ga", 0.0, 0.8333, 0.4351], ["Ga", 1.0, 0.3333, 0.4351], ["N", 0.0, 0.5, 0.4213], ["N", 0.1667, 0.8333, 0.4213], ["N", 0.0, 0.0, 0.4213], ["N", 0.1667, 0.3333, 0.4213], ["N", 0.3333, 0.6667, 0.4213], ["N", 0.3333, 0.1667, 0.4213], ["N", 0.5, 0.5, 0.4213], ["N", 0.6667, 0.8333, 0.4213], ["N", 0.5, 0.0, 0.4213], ["N", 0.6667, 0.3333, 0.4213], ["N", 0.8333, 0.6667, 0.4213], ["N", 0.8333, 0.1667, 0.4213], ["Ga", 0.0, 0.5, 0.3793], ["Ga", 0.1667, 0.8333, 0.3793], ["Ga", 0.0, 0.0, 0.3793], ["Ga", 0.1667, 0.3333, 0.3793], ["Ga", 0.3333, 0.6667, 0.3793], ["Ga", 0.3333, 0.1667, 0.3793], ["Ga", 0.5, 0.5, 0.3793], ["Ga", 0.6667, 0.8333, 0.3793], ["Ga", 0.5, 0.0, 0.3793], ["Ga", 0.6667, 0.3333, 0.3793], ["Ga", 0.8333, 0.6667, 0.3793], ["Ga", 0.8333, 0.1667, 0.3793], ["N", 0.1667, 0.6667, 0.3656], ["N", 0.3333, 1.0, 0.3656], ["N", 0.1667, 0.1667, 0.3656], ["N", 0.3333, 0.5, 0.3656], ["N", 0.5, 0.8333, 0.3656], ["N", 0.5, 0.3333, 0.3656], ["N", 0.6667, 0.6667, 0.3656], ["N", 0.8333, 1.0, 0.3656], ["N", 0.6667, 0.1667, 0.3656], ["N", 0.8333, 0.5, 0.3656], ["N", 0.0, 0.8333, 0.3656], ["N", 1.0, 0.3333, 0.3656], ["H", 0.3333, 1.0, 0.3437], ["H", 0.1667, 0.1667, 0.3437], ["H", 0.3333, 0.5, 0.3437], ["H", 0.5, 0.8333, 0.3437], ["H", 0.6667, 0.6667, 0.3437], ["H", 0.6667, 0.1667, 0.3437], ["H", 0.8333, 0.5, 0.3437], ["H", 0.0, 0.8333, 0.3437], ["H", 1.0, 0.3333, 0.3437], ["Ga", 0.0022, 0.4977, 0.0008], ["Ga", 0.1721, 0.8291, 0.999], ["Ga", 0.9999, 0.9929, 0.9992], ["Ga", 0.1679, 0.3304, 0.0025], ["Ga", 0.3368, 0.6662, 0.0011], ["Ga", 0.3343, 0.1624, 0.0016], ["Ga", 0.4973, 0.4947, 0.9989], ["Ga", 0.6725, 0.8346, 0.9993], ["Ga", 0.5057, 0.0015, 0.999], ["Ga", 0.6641, 0.336, 0.0], ["Ga", 0.8377, 0.6608, 0.9993], ["Ga", 0.8365, 0.1681, 0.9998], ["N", 0.1695, 0.6644, 0.0141], ["N", 0.3369, 0.9959, 0.0134], ["N", 0.1645, 0.1606, 0.0142], ["N", 0.3359, 0.4994, 0.014], ["N", 0.5056, 0.8342, 0.0135], ["N", 0.498, 0.332, 0.0147], ["N", 0.6683, 0.6635, 0.0117], ["N", 0.837, 0.0009, 0.0132], ["N", 0.6691, 0.1694, 0.0131], ["N", 0.8347, 0.4956, 0.0143], ["N", 0.0036, 0.8276, 0.0134], ["N", 0.0021, 0.3318, 0.0146], ["Ga", 0.1669, 0.6667, 0.0558], ["Ga", 0.3339, 0.9988, 0.0555], ["Ga", 0.166, 0.1653, 0.0559], ["Ga", 0.3343, 0.5003, 0.0559], ["Ga", 0.5013, 0.8341, 0.0555], ["Ga", 0.4999, 0.3334, 0.0561], ["Ga", 0.6668, 0.6662, 0.0548], ["Ga", 0.8342, 0.0003, 0.0553], ["Ga", 0.6669, 0.1672, 0.0552], ["Ga", 0.8334, 0.4994, 0.0558], ["Ga", 0.0006, 0.8324, 0.0553], ["Ga", 0.9999, 0.3332, 0.0561], ["N", 0.0, 0.5, 0.0695], ["N", 0.1667, 0.8333, 0.0695], ["N", 0.0, 0.0, 0.0695], ["N", 0.1667, 0.3333, 0.0695], ["N", 0.3333, 0.6667, 0.0695], ["N", 0.3333, 0.1667, 0.0695], ["N", 0.5, 0.5, 0.0695], ["N", 0.6667, 0.8333, 0.0695], ["N", 0.5, 0.0, 0.0695], ["N", 0.6667, 0.3333, 0.0695], ["N", 0.8333, 0.6667, 0.0695], ["N", 0.8333, 0.1667, 0.0695], ["Ga", 0.0, 0.5, 0.1115], ["Ga", 0.1667, 0.8333, 0.1115], ["Ga", 0.0, 0.0, 0.1115], ["Ga", 0.1667, 0.3333, 0.1115], ["Ga", 0.3333, 0.6667, 0.1115], ["Ga", 0.3333, 0.1667, 0.1115], ["Ga", 0.5, 0.5, 0.1115], ["Ga", 0.6667, 0.8333, 0.1115], ["Ga", 0.5, 0.0, 0.1115], ["Ga", 0.6667, 0.3333, 0.1115], ["Ga", 0.8333, 0.6667, 0.1115], ["Ga", 0.8333, 0.1667, 0.1115], ["N", 0.1667, 0.6667, 0.1253], ["N", 0.3333, 1.0, 0.1253], ["N", 0.1667, 0.1667, 0.1253], ["N", 0.3333, 0.5, 0.1253], ["N", 0.5, 0.8333, 0.1253], ["N", 0.5, 0.3333, 0.1253], ["N", 0.6667, 0.6667, 0.1253], ["N", 0.8333, 1.0, 0.1253], ["N", 0.6667, 0.1667, 0.1253], ["N", 0.8333, 0.5, 0.1253], ["N", 0.0, 0.8333, 0.1253], ["N", 1.0, 0.3333, 0.1253], ["Ga", 0.1667, 0.6667, 0.1673], ["Ga", 0.3333, 1.0, 0.1673], ["Ga", 0.1667, 0.1667, 0.1673], ["Ga", 0.3333, 0.5, 0.1673], ["Ga", 0.5, 0.8333, 0.1673], ["Ga", 0.5, 0.3333, 0.1673], ["Ga", 0.6667, 0.6667, 0.1673], ["Ga", 0.8333, 1.0, 0.1673], ["Ga", 0.6667, 0.1667, 0.1673], ["Ga", 0.8333, 0.5, 0.1673], ["Ga", 0.0, 0.8333, 0.1673], ["Ga", 1.0, 0.3333, 0.1673], ["N", 0.0, 0.5, 0.181], ["N", 0.1667, 0.8333, 0.181], ["N", 0.0, 0.0, 0.181], ["N", 0.1667, 0.3333, 0.181], ["N", 0.3333, 0.6667, 0.181], ["N", 0.3333, 0.1667, 0.181], ["N", 0.5, 0.5, 0.181], ["N", 0.6667, 0.8333, 0.181], ["N", 0.5, 0.0, 0.181], ["N", 0.6667, 0.3333, 0.181], ["N", 0.8333, 0.6667, 0.181], ["N", 0.8333, 0.1667, 0.181], ["Ga", 0.0, 0.5, 0.223], ["Ga", 0.1667, 0.8333, 0.223], ["Ga", 0.0, 0.0, 0.223], ["Ga", 0.1667, 0.3333, 0.223], ["Ga", 0.3333, 0.6667, 0.223], ["Ga", 0.3333, 0.1667, 0.223], ["Ga", 0.5, 0.5, 0.223], ["Ga", 0.6667, 0.8333, 0.223], ["Ga", 0.5, 0.0, 0.223], ["Ga", 0.6667, 0.3333, 0.223], ["Ga", 0.8333, 0.6667, 0.223], ["Ga", 0.8333, 0.1667, 0.223], ["N", 0.1667, 0.6667, 0.2368], ["N", 0.3333, 1.0, 0.2368], ["N", 0.1667, 0.1667, 0.2368], ["N", 0.3333, 0.5, 0.2368], ["N", 0.5, 0.8333, 0.2368], ["N", 0.5, 0.3333, 0.2368], ["N", 0.6667, 0.6667, 0.2368], ["N", 0.8333, 1.0, 0.2368], ["N", 0.6667, 0.1667, 0.2368], ["N", 0.8333, 0.5, 0.2368], ["N", 0.0, 0.8333, 0.2368], ["N", 1.0, 0.3333, 0.2368], ["H", 0.3333, 1.0, 0.2587], ["H", 0.1667, 0.1667, 0.2587], ["H", 0.3333, 0.5, 0.2587], ["H", 0.5, 0.8333, 0.2587], ["H", 0.6667, 0.6667, 0.2587], ["H", 0.6667, 0.1667, 0.2587], ["H", 0.8333, 0.5, 0.2587], ["H", 0.0, 0.8333, 0.2587], ["H", 1.0, 0.3333, 0.2587], ["O", 0.3279, 0.2134, 0.7966], ["O", 0.1376, 0.8716, 0.7685], ["O", 0.8041, 0.8005, 0.6844], ["O", 0.1, 0.303, 0.6919], ["O", 0.8975, 0.993, 0.909], ["O", 0.9288, 0.1904, 0.7399], ["Ga", 0.4934, 0.3441, 0.6579], ["O", 0.8289, 0.6253, 0.9602], ["O", 0.4854, 0.5597, 0.8583], ["O", 0.7923, 0.6279, 0.64], ["Ga", 0.1951, 0.7176, 0.8342], ["O", 0.4905, 0.6998, 0.7616], ["O", 0.5752, 0.4151, 0.8306], ["O", 0.6562, 0.3154, 0.6413], ["Ga", 0.0349, 0.8077, 0.876], ["Ga", 0.4539, 0.0007, 0.7141], ["Ga", 0.3007, 0.5812, 0.771], ["O", 0.4847, 0.1869, 0.8652], ["Ga", 0.5241, 0.8447, 0.9454], ["O", 0.3494, 0.673, 0.6414], ["O", 0.9699, 0.7775, 0.9143], ["O", 0.6897, 0.1158, 0.8945], ["Ga", 0.1091, 0.6949, 0.7685], ["O", 0.907, 0.5725, 0.6938], ["O", 0.7761, 0.7046, 0.8584], ["Ga", 0.7634, 0.0025, 0.8886], ["O", 0.5888, 0.3964, 0.7632], ["Ga", 0.4664, 0.3518, 0.8655], ["O", 0.8542, 0.2061, 0.9605], ["O", 0.1413, 0.5627, 0.686], ["O", 0.083, 0.3704, 0.85], ["O", 0.638, 0.3435, 0.9605], ["Ga", 0.3491, 0.0006, 0.8618], ["O", 0.5584, 0.1595, 0.6908], ["O", 0.8389, 0.2897, 0.6875], ["O", 0.1924, 0.6529, 0.7984], ["O", 0.0334, 0.6602, 0.8556], ["Y", 0.9755, 0.4576, 0.7238], ["O", 0.1013, 0.6195, 0.9121], ["O", 0.1883, 0.8237, 0.9587], ["O", 0.0204, 0.502, 0.9611], ["Ga", 0.1626, 0.9835, 0.7356], ["Ga", 0.7681, 0.1467, 0.7183], ["O", 0.918, 0.9246, 0.803], ["O", 0.1028, 0.0946, 0.761], ["Ga", 0.0248, 0.3455, 0.9451], ["O", 0.2288, 0.2008, 0.9139], ["O", 0.0969, 0.8222, 0.7089], ["Ga", 0.653, 0.648, 0.6626], ["Y", 0.1691, 0.9864, 0.9327], ["Ga", 0.7558, 0.5691, 0.7636], ["O", 0.5359, 0.0099, 0.9592], ["O", 0.623, 0.8173, 0.8856], ["O", 0.8332, 0.1602, 0.6419], ["O", 0.9822, 0.0143, 0.6422], ["Ga", 0.6524, 0.7813, 0.7859], ["Ga", 0.9459, 0.6007, 0.9338], ["O", 0.6629, 0.8223, 0.6407], ["O", 0.0324, 0.9522, 0.8555], ["O", 0.8628, 0.0638, 0.8534], ["O", 0.3157, 0.4822, 0.8035], ["Y", 0.0846, 0.1842, 0.8805], ["Ga", 0.9904, 0.3328, 0.6615], ["Ga", 0.6797, 0.1595, 0.7729], ["Ga", 0.2867, 0.473, 0.8435], ["Ga", 0.1745, 0.7447, 0.6803], ["Ga", 0.5195, 0.2999, 0.7984], ["O", 0.2463, 0.9058, 0.8302], ["O", 0.6421, 0.4695, 0.6821], ["Ga", 0.8107, 0.49, 0.6605], ["O", 0.4948, 0.502, 0.6404], ["O", 0.4087, 0.8097, 0.9131], ["O", 0.5416, 0.9948, 0.6418], ["O", 0.1528, 0.3439, 0.6408], ["O", 0.723, 0.9964, 0.6906], ["Ga", 0.635, 0.1537, 0.8574], ["O", 0.3712, 0.3293, 0.6891], ["O", 0.474, 0.4641, 0.9585], ["O", 0.0997, 0.0683, 0.7083], ["O", 0.3024, 0.656, 0.855], ["O", 0.3494, 0.1878, 0.6403], ["Ga", 0.231, 0.3019, 0.7862], ["Ga", 0.8405, 0.8434, 0.9353], ["Ga", 0.923, 0.2264, 0.8273], ["O", 0.646, 0.7954, 0.8246], ["O", 0.5174, 0.6848, 0.6848], ["O", 0.0588, 0.2036, 0.805], ["Ga", 0.6323, 0.607, 0.8299], ["O", 0.2842, 0.304, 0.8564], ["Ga", 0.1029, 0.2195, 0.7288], ["O", 0.5699, 0.1673, 0.8004], ["O", 0.818, 0.4353, 0.9142], ["O", 0.6848, 0.8561, 0.9591], ["O", 0.5955, 0.0092, 0.7384], ["Ga", 0.9204, 0.065, 0.7772], ["O", 0.8082, 0.1375, 0.7943], ["O", 0.9877, 0.9503, 0.9606], ["O", 0.3152, 0.155, 0.9627], ["O", 0.1717, 0.3356, 0.9623], ["O", 0.4942, 0.9598, 0.8556], ["O", 0.3753, 0.8446, 0.6908], ["Y", 0.3013, 0.5042, 0.6758], ["Y", 0.1406, 0.0032, 0.8063], ["Ga", 0.4898, 0.823, 0.6613], ["O", 0.8086, 0.2873, 0.8462], ["Ga", 0.311, 0.3061, 0.9455], ["O", 0.3585, 0.0812, 0.7303], ["Ga", 0.6313, 0.6427, 0.8869], ["O", 0.922, 0.5684, 0.7596], ["O", 0.9466, 0.4565, 0.6406], ["Ga", 0.8439, 0.8882, 0.8392], ["Y", 0.9706, 0.4523, 0.8788], ["O", 0.3594, 0.6905, 0.9615], ["O", 0.7592, 0.6752, 0.7326], ["Y", 0.6447, 0.8053, 0.7233], ["O", 0.2248, 0.9271, 0.8909], ["Ga", 0.6737, 0.1647, 0.6609], ["Ga", 0.2437, 0.7186, 0.936], ["Y", 0.1715, 0.1604, 0.6676], ["Ga", 0.9014, 0.7291, 0.7059], ["O", 0.0209, 0.3166, 0.907], ["Ga", 0.4551, 0.7953, 0.8743], ["O", 0.558, 0.4438, 0.8994], ["O", 0.7039, 0.6431, 0.7927], ["Y", 0.5274, 0.3066, 0.7202], ["O", 0.6892, 0.6746, 0.924], ["O", 0.1562, 0.8165, 0.6462], ["O", 0.1812, 0.6052, 0.7456], ["O", 0.2368, 0.38, 0.7504], ["Ga", 0.6423, 0.4941, 0.9384], ["O", 0.7411, 0.2799, 0.7408], ["Ga", 0.819, 0.9589, 0.6621], ["Y", 0.694, 0.2164, 0.9351], ["O", 0.7658, 0.9142, 0.7597]]}, "structure_after_r2scan": {"lattice_angstrom": [[9.567, 5.524, 0.0], [-9.567, 5.524, 0.0], [0.0, 0.0, 46.581]], "sites_fractional": [["Ga", 0.9947, 0.4967, 0.6019], ["Ga", 0.1635, 0.8266, 0.6077], ["Ga", 0.9969, 0.9995, 0.603], ["Ga", 0.1645, 0.3353, 0.6021], ["Ga", 0.3317, 0.6651, 0.6024], ["Ga", 0.3351, 0.1667, 0.6021], ["Ga", 0.4989, 0.5017, 0.601], ["Ga", 0.6647, 0.8331, 0.5998], ["Ga", 0.5, 0.9969, 0.6028], ["Ga", 0.6664, 0.3317, 0.6004], ["Ga", 0.8304, 0.6642, 0.6021], ["Ga", 0.8328, 0.1645, 0.6018], ["N", 0.1636, 0.664, 0.5897], ["N", 0.3306, 0.9953, 0.5906], ["N", 0.1659, 0.1665, 0.5895], ["N", 0.332, 0.4993, 0.5882], ["N", 0.4973, 0.8317, 0.5878], ["N", 0.5005, 0.3347, 0.5881], ["N", 0.6657, 0.6667, 0.5877], ["N", 0.8327, 0.9994, 0.5878], ["N", 0.6653, 0.1641, 0.5883], ["N", 0.831, 0.4994, 0.5876], ["N", 0.0004, 0.8329, 0.5906], ["N", 0.9973, 0.3313, 0.5881], ["Ga", 0.1663, 0.6671, 0.5475], ["Ga", 0.3323, 0.9983, 0.5478], ["Ga", 0.1664, 0.1668, 0.5471], ["Ga", 0.333, 0.5001, 0.5465], ["Ga", 0.4993, 0.8332, 0.5463], ["Ga", 0.5, 0.3336, 0.5463], ["Ga", 0.6669, 0.6666, 0.5462], ["Ga", 0.8339, 0.0003, 0.5462], ["Ga", 0.6664, 0.1659, 0.5465], ["Ga", 0.8333, 0.5003, 0.5462], ["Ga", 0.001, 0.8335, 0.5478], ["Ga", 0.9997, 0.3332, 0.5465], ["N", 0.0, 0.5, 0.5328], ["N", 0.1667, 0.8333, 0.5328], ["N", 0.0, 0.0, 0.5328], ["N", 0.1667, 0.3333, 0.5328], ["N", 0.3333, 0.6667, 0.5328], ["N", 0.3333, 0.1667, 0.5328], ["N", 0.5, 0.5, 0.5328], ["N", 0.6667, 0.8333, 0.5328], ["N", 0.5, 0.0, 0.5328], ["N", 0.6667, 0.3333, 0.5328], ["N", 0.8333, 0.6667, 0.5328], ["N", 0.8333, 0.1667, 0.5328], ["Ga", 0.0, 0.5, 0.4908], ["Ga", 0.1667, 0.8333, 0.4908], ["Ga", 0.0, 0.0, 0.4908], ["Ga", 0.1667, 0.3333, 0.4908], ["Ga", 0.3333, 0.6667, 0.4908], ["Ga", 0.3333, 0.1667, 0.4908], ["Ga", 0.5, 0.5, 0.4908], ["Ga", 0.6667, 0.8333, 0.4908], ["Ga", 0.5, 0.0, 0.4908], ["Ga", 0.6667, 0.3333, 0.4908], ["Ga", 0.8333, 0.6667, 0.4908], ["Ga", 0.8333, 0.1667, 0.4908], ["N", 0.1667, 0.6667, 0.4771], ["N", 0.3333, 1.0, 0.4771], ["N", 0.1667, 0.1667, 0.4771], ["N", 0.3333, 0.5, 0.4771], ["N", 0.5, 0.8333, 0.4771], ["N", 0.5, 0.3333, 0.4771], ["N", 0.6667, 0.6667, 0.4771], ["N", 0.8333, 1.0, 0.4771], ["N", 0.6667, 0.1667, 0.4771], ["N", 0.8333, 0.5, 0.4771], ["N", 0.0, 0.8333, 0.4771], ["N", 1.0, 0.3333, 0.4771], ["Ga", 0.1667, 0.6667, 0.4351], ["Ga", 0.3333, 1.0, 0.4351], ["Ga", 0.1667, 0.1667, 0.4351], ["Ga", 0.3333, 0.5, 0.4351], ["Ga", 0.5, 0.8333, 0.4351], ["Ga", 0.5, 0.3333, 0.4351], ["Ga", 0.6667, 0.6667, 0.4351], ["Ga", 0.8333, 1.0, 0.4351], ["Ga", 0.6667, 0.1667, 0.4351], ["Ga", 0.8333, 0.5, 0.4351], ["Ga", 0.0, 0.8333, 0.4351], ["Ga", 1.0, 0.3333, 0.4351], ["N", 0.0, 0.5, 0.4213], ["N", 0.1667, 0.8333, 0.4213], ["N", 0.0, 0.0, 0.4213], ["N", 0.1667, 0.3333, 0.4213], ["N", 0.3333, 0.6667, 0.4213], ["N", 0.3333, 0.1667, 0.4213], ["N", 0.5, 0.5, 0.4213], ["N", 0.6667, 0.8333, 0.4213], ["N", 0.5, 0.0, 0.4213], ["N", 0.6667, 0.3333, 0.4213], ["N", 0.8333, 0.6667, 0.4213], ["N", 0.8333, 0.1667, 0.4213], ["Ga", 0.0, 0.5, 0.3793], ["Ga", 0.1667, 0.8333, 0.3793], ["Ga", 0.0, 0.0, 0.3793], ["Ga", 0.1667, 0.3333, 0.3793], ["Ga", 0.3333, 0.6667, 0.3793], ["Ga", 0.3333, 0.1667, 0.3793], ["Ga", 0.5, 0.5, 0.3793], ["Ga", 0.6667, 0.8333, 0.3793], ["Ga", 0.5, 0.0, 0.3793], ["Ga", 0.6667, 0.3333, 0.3793], ["Ga", 0.8333, 0.6667, 0.3793], ["Ga", 0.8333, 0.1667, 0.3793], ["N", 0.1667, 0.6667, 0.3656], ["N", 0.3333, 1.0, 0.3656], ["N", 0.1667, 0.1667, 0.3656], ["N", 0.3333, 0.5, 0.3656], ["N", 0.5, 0.8333, 0.3656], ["N", 0.5, 0.3333, 0.3656], ["N", 0.6667, 0.6667, 0.3656], ["N", 0.8333, 1.0, 0.3656], ["N", 0.6667, 0.1667, 0.3656], ["N", 0.8333, 0.5, 0.3656], ["N", 0.0, 0.8333, 0.3656], ["N", 1.0, 0.3333, 0.3656], ["H", 0.3333, 1.0, 0.3437], ["H", 0.1667, 0.1667, 0.3437], ["H", 0.3333, 0.5, 0.3437], ["H", 0.5, 0.8333, 0.3437], ["H", 0.6667, 0.6667, 0.3437], ["H", 0.6667, 0.1667, 0.3437], ["H", 0.8333, 0.5, 0.3437], ["H", 0.0, 0.8333, 0.3437], ["H", 1.0, 0.3333, 0.3437], ["Ga", 0.001, 0.5014, 0.0009], ["Ga", 0.1705, 0.8327, 0.9991], ["Ga", 0.9986, 0.9968, 0.9995], ["Ga", 0.1683, 0.3346, 0.0022], ["Ga", 0.3357, 0.6694, 0.0009], ["Ga", 0.334, 0.167, 0.0013], ["Ga", 0.4987, 0.4986, 0.9983], ["Ga", 0.6708, 0.8375, 0.9993], ["Ga", 0.5056, 0.0053, 0.999], ["Ga", 0.6635, 0.3394, 0.0], ["Ga", 0.8366, 0.665, 0.9998], ["Ga", 0.8365, 0.1715, 0.0002], ["N", 0.1689, 0.6679, 0.0141], ["N", 0.3365, 1.0, 0.0131], ["N", 0.164, 0.1646, 0.0141], ["N", 0.3369, 0.5032, 0.0137], ["N", 0.5044, 0.8375, 0.0135], ["N", 0.4976, 0.3355, 0.0147], ["N", 0.6676, 0.6671, 0.012], ["N", 0.8355, 0.0034, 0.0134], ["N", 0.669, 0.1727, 0.0132], ["N", 0.8339, 0.4991, 0.0144], ["N", 0.0033, 0.8318, 0.0135], ["N", 0.0029, 0.336, 0.0146], ["Ga", 0.1669, 0.6672, 0.0557], ["Ga", 0.3339, 0.9995, 0.0553], ["Ga", 0.1658, 0.1658, 0.0558], ["Ga", 0.3346, 0.5008, 0.0557], ["Ga", 0.5011, 0.8345, 0.0554], ["Ga", 0.4999, 0.334, 0.0559], ["Ga", 0.6665, 0.6664, 0.0548], ["Ga", 0.8338, 0.0006, 0.0554], ["Ga", 0.6668, 0.1676, 0.0553], ["Ga", 0.8332, 0.4997, 0.0558], ["Ga", 0.0007, 0.8329, 0.0553], ["Ga", 0.0001, 0.3337, 0.0561], ["N", 0.0, 0.5, 0.0695], ["N", 0.1667, 0.8333, 0.0695], ["N", 0.0, 0.0, 0.0695], ["N", 0.1667, 0.3333, 0.0695], ["N", 0.3333, 0.6667, 0.0695], ["N", 0.3333, 0.1667, 0.0695], ["N", 0.5, 0.5, 0.0695], ["N", 0.6667, 0.8333, 0.0695], ["N", 0.5, 0.0, 0.0695], ["N", 0.6667, 0.3333, 0.0695], ["N", 0.8333, 0.6667, 0.0695], ["N", 0.8333, 0.1667, 0.0695], ["Ga", 0.0, 0.5, 0.1115], ["Ga", 0.1667, 0.8333, 0.1115], ["Ga", 0.0, 0.0, 0.1115], ["Ga", 0.1667, 0.3333, 0.1115], ["Ga", 0.3333, 0.6667, 0.1115], ["Ga", 0.3333, 0.1667, 0.1115], ["Ga", 0.5, 0.5, 0.1115], ["Ga", 0.6667, 0.8333, 0.1115], ["Ga", 0.5, 0.0, 0.1115], ["Ga", 0.6667, 0.3333, 0.1115], ["Ga", 0.8333, 0.6667, 0.1115], ["Ga", 0.8333, 0.1667, 0.1115], ["N", 0.1667, 0.6667, 0.1253], ["N", 0.3333, 1.0, 0.1253], ["N", 0.1667, 0.1667, 0.1253], ["N", 0.3333, 0.5, 0.1253], ["N", 0.5, 0.8333, 0.1253], ["N", 0.5, 0.3333, 0.1253], ["N", 0.6667, 0.6667, 0.1253], ["N", 0.8333, 1.0, 0.1253], ["N", 0.6667, 0.1667, 0.1253], ["N", 0.8333, 0.5, 0.1253], ["N", 0.0, 0.8333, 0.1253], ["N", 1.0, 0.3333, 0.1253], ["Ga", 0.1667, 0.6667, 0.1673], ["Ga", 0.3333, 1.0, 0.1673], ["Ga", 0.1667, 0.1667, 0.1673], ["Ga", 0.3333, 0.5, 0.1673], ["Ga", 0.5, 0.8333, 0.1673], ["Ga", 0.5, 0.3333, 0.1673], ["Ga", 0.6667, 0.6667, 0.1673], ["Ga", 0.8333, 1.0, 0.1673], ["Ga", 0.6667, 0.1667, 0.1673], ["Ga", 0.8333, 0.5, 0.1673], ["Ga", 0.0, 0.8333, 0.1673], ["Ga", 1.0, 0.3333, 0.1673], ["N", 0.0, 0.5, 0.181], ["N", 0.1667, 0.8333, 0.181], ["N", 0.0, 0.0, 0.181], ["N", 0.1667, 0.3333, 0.181], ["N", 0.3333, 0.6667, 0.181], ["N", 0.3333, 0.1667, 0.181], ["N", 0.5, 0.5, 0.181], ["N", 0.6667, 0.8333, 0.181], ["N", 0.5, 0.0, 0.181], ["N", 0.6667, 0.3333, 0.181], ["N", 0.8333, 0.6667, 0.181], ["N", 0.8333, 0.1667, 0.181], ["Ga", 0.0, 0.5, 0.223], ["Ga", 0.1667, 0.8333, 0.223], ["Ga", 0.0, 0.0, 0.223], ["Ga", 0.1667, 0.3333, 0.223], ["Ga", 0.3333, 0.6667, 0.223], ["Ga", 0.3333, 0.1667, 0.223], ["Ga", 0.5, 0.5, 0.223], ["Ga", 0.6667, 0.8333, 0.223], ["Ga", 0.5, 0.0, 0.223], ["Ga", 0.6667, 0.3333, 0.223], ["Ga", 0.8333, 0.6667, 0.223], ["Ga", 0.8333, 0.1667, 0.223], ["N", 0.1667, 0.6667, 0.2368], ["N", 0.3333, 1.0, 0.2368], ["N", 0.1667, 0.1667, 0.2368], ["N", 0.3333, 0.5, 0.2368], ["N", 0.5, 0.8333, 0.2368], ["N", 0.5, 0.3333, 0.2368], ["N", 0.6667, 0.6667, 0.2368], ["N", 0.8333, 1.0, 0.2368], ["N", 0.6667, 0.1667, 0.2368], ["N", 0.8333, 0.5, 0.2368], ["N", 0.0, 0.8333, 0.2368], ["N", 1.0, 0.3333, 0.2368], ["H", 0.3333, 1.0, 0.2587], ["H", 0.1667, 0.1667, 0.2587], ["H", 0.3333, 0.5, 0.2587], ["H", 0.5, 0.8333, 0.2587], ["H", 0.6667, 0.6667, 0.2587], ["H", 0.6667, 0.1667, 0.2587], ["H", 0.8333, 0.5, 0.2587], ["H", 0.0, 0.8333, 0.2587], ["H", 1.0, 0.3333, 0.2587], ["O", 0.3218, 0.2301, 0.7974], ["O", 0.1334, 0.8912, 0.7689], ["O", 0.8079, 0.813, 0.6839], ["O", 0.1102, 0.3097, 0.6922], ["O", 0.8896, 0.0096, 0.91], ["O", 0.9256, 0.2285, 0.7375], ["Ga", 0.5001, 0.3494, 0.6589], ["O", 0.828, 0.6353, 0.9609], ["O", 0.4784, 0.5829, 0.8582], ["O", 0.7927, 0.628, 0.6408], ["Ga", 0.1856, 0.731, 0.8346], ["O", 0.4862, 0.7127, 0.7604], ["O", 0.5674, 0.4335, 0.8306], ["O", 0.6551, 0.3138, 0.6409], ["Ga", 0.0322, 0.8252, 0.8764], ["Ga", 0.4479, 0.9988, 0.7152], ["Ga", 0.2958, 0.5921, 0.7697], ["O", 0.4759, 0.2012, 0.8643], ["Ga", 0.5203, 0.8506, 0.9449], ["O", 0.3515, 0.6721, 0.6414], ["O", 0.9679, 0.7946, 0.9146], ["O", 0.6817, 0.1331, 0.8942], ["Ga", 0.1048, 0.7131, 0.7689], ["O", 0.929, 0.5956, 0.6924], ["O", 0.7669, 0.7213, 0.8582], ["Ga", 0.7566, 0.0195, 0.8892], ["O", 0.583, 0.412, 0.7637], ["Ga", 0.4574, 0.3652, 0.865], ["O", 0.8549, 0.2113, 0.9612], ["O", 0.1406, 0.555, 0.6857], ["O", 0.0751, 0.3913, 0.8508], ["O", 0.6372, 0.3472, 0.9609], ["Ga", 0.3431, 0.0139, 0.8621], ["O", 0.5722, 0.1545, 0.6928], ["O", 0.8437, 0.3096, 0.6862], ["O", 0.1829, 0.6683, 0.7989], ["O", 0.0249, 0.6747, 0.8565], ["Y", 0.9687, 0.462, 0.7274], ["O", 0.0948, 0.6299, 0.9124], ["O", 0.1798, 0.8282, 0.9587], ["O", 0.0154, 0.5069, 0.9613], ["Ga", 0.1641, 0.9943, 0.7351], ["Ga", 0.7555, 0.1616, 0.7169], ["O", 0.9131, 0.9351, 0.8044], ["O", 0.0924, 0.1205, 0.7628], ["Ga", 0.0239, 0.3531, 0.9456], ["O", 0.2225, 0.2106, 0.9138], ["O", 0.0994, 0.8352, 0.7093], ["Ga", 0.663, 0.6707, 0.6603], ["Y", 0.1655, 0.9974, 0.933], ["Ga", 0.751, 0.5841, 0.7643], ["O", 0.5376, 0.0175, 0.9593], ["O", 0.6183, 0.8335, 0.8867], ["O", 0.8236, 0.1495, 0.6419], ["O", 0.9863, 0.021, 0.6426], ["Ga", 0.6427, 0.7975, 0.7854], ["Ga", 0.9467, 0.6195, 0.9344], ["O", 0.6701, 0.83, 0.6399], ["O", 0.0277, 0.9706, 0.8569], ["O", 0.8547, 0.0791, 0.854], ["O", 0.307, 0.4987, 0.804], ["Y", 0.0779, 0.1989, 0.8809], ["Ga", 0.0163, 0.374, 0.6655], ["Ga", 0.672, 0.1693, 0.7729], ["Ga", 0.2788, 0.492, 0.844], ["Ga", 0.1559, 0.7351, 0.6811], ["Ga", 0.5135, 0.3161, 0.7986], ["O", 0.2371, 0.9195, 0.8308], ["O", 0.6512, 0.4577, 0.6841], ["Ga", 0.813, 0.489, 0.6621], ["O", 0.5036, 0.5091, 0.6416], ["O", 0.4035, 0.819, 0.9131], ["O", 0.5338, 0.9938, 0.6423], ["O", 0.1584, 0.3532, 0.6416], ["O", 0.7269, 0.0072, 0.6919], ["Ga", 0.6267, 0.1682, 0.8566], ["O", 0.378, 0.3366, 0.6897], ["O", 0.4798, 0.4713, 0.9579], ["O", 0.0977, 0.0795, 0.7103], ["O", 0.2937, 0.6726, 0.8555], ["O", 0.3509, 0.1943, 0.6412], ["Ga", 0.2199, 0.3155, 0.7875], ["Ga", 0.8362, 0.8563, 0.935], ["Ga", 0.9187, 0.2454, 0.8282], ["O", 0.6392, 0.815, 0.8241], ["O", 0.522, 0.6978, 0.6848], ["O", 0.0545, 0.214, 0.8089], ["Ga", 0.6231, 0.6256, 0.8296], ["O", 0.2768, 0.3245, 0.8573], ["Ga", 0.0929, 0.2322, 0.7298], ["O", 0.5683, 0.1859, 0.801], ["O", 0.8025, 0.4593, 0.9152], ["O", 0.6794, 0.8594, 0.9592], ["O", 0.5926, 0.0235, 0.7407], ["Ga", 0.9147, 0.0754, 0.7801], ["O", 0.8099, 0.1598, 0.794], ["O", 0.9841, 0.9593, 0.9608], ["O", 0.314, 0.1644, 0.9625], ["O", 0.1737, 0.346, 0.962], ["O", 0.488, 0.9741, 0.8555], ["O", 0.364, 0.8426, 0.692], ["Y", 0.3158, 0.5066, 0.6762], ["Y", 0.1358, 0.0201, 0.8074], ["Ga", 0.4764, 0.825, 0.6624], ["O", 0.8012, 0.303, 0.8465], ["Ga", 0.3148, 0.3177, 0.9447], ["O", 0.3593, 0.0893, 0.73], ["Ga", 0.6234, 0.656, 0.8871], ["O", 0.917, 0.5817, 0.7609], ["O", 0.9486, 0.4629, 0.6403], ["Ga", 0.8372, 0.9041, 0.8403], ["Y", 0.9583, 0.4666, 0.8792], ["O", 0.3552, 0.6986, 0.9614], ["O", 0.7626, 0.6879, 0.7322], ["Y", 0.654, 0.817, 0.7229], ["O", 0.2216, 0.9387, 0.8914], ["Ga", 0.6752, 0.1667, 0.6598], ["Ga", 0.2405, 0.728, 0.9358], ["Y", 0.1714, 0.1655, 0.6688], ["Ga", 0.9041, 0.7416, 0.7052], ["O", 0.0039, 0.3262, 0.9073], ["Ga", 0.451, 0.809, 0.8739], ["O", 0.5467, 0.4557, 0.8986], ["O", 0.6949, 0.6597, 0.7923], ["Y", 0.5358, 0.3122, 0.7214], ["O", 0.6911, 0.6838, 0.9234], ["O", 0.1532, 0.8113, 0.6464], ["O", 0.1766, 0.625, 0.7456], ["O", 0.2253, 0.3986, 0.752], ["Ga", 0.6512, 0.5006, 0.936], ["O", 0.7305, 0.2962, 0.7409], ["Ga", 0.8196, 0.9799, 0.6606], ["Y", 0.6954, 0.2229, 0.9361], ["O", 0.7649, 0.9321, 0.7601]]}, "definitions": "The barrier for holes is the channel's valence edge less the insulator's, and that for electrons is the insulator's conduction edge less the channel's. By our own rule, the glass's valence edge passes over one filled level for every 20 anions, which in oxides usually puts it 0.2 to 0.7 eV under the highest, and with nitrogen can put it further. Its conduction edge passes over up to as many empty levels that are spread over fewer than ten atoms.", "run_times": ["r²SCAN and HSE06 on the channel's crystal (4 atoms): 11 s on 16 vCPUs (Intel Xeon).", "melt, quench and vibrations of the glass with PET-MAD, 6 runs (115 atoms): 2,628 to 3,649 s each on 4 vCPUs (AMD EPYC).", "r²SCAN relaxation of the glass in the DFT code, 6 runs (115 atoms): 201 to 495 s each on 16 vCPUs (AMD EPYC).", "levels of the glass in the DFT code, once with HSE06 and twice with dielectric-dependent PBE0, 6 runs (115 atoms): 337 to 720 s each on 16 vCPUs (AMD EPYC, Intel Xeon).", "melt and quench of the insulator on the channel with PET-MAD, 10 runs (302 atoms): 763 to 1,830 s each on 16 vCPUs (AMD EPYC, Intel Xeon).", "r²SCAN relaxation of the stack in the DFT code, 10 runs (392 atoms): 367 to 997 s each on 16 vCPUs (Intel Xeon)."]}